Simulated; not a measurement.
{"formula": "AgCuF3", "space_group": "Pbam", "property": "altermagnetism and spin splitting", "method": {"name": "r²SCAN+U (U = 3 eV on Cu)", "program": "dft", "known_error": "Its classing of a given order agreed with a second analysis for all 137 antiferromagnets in our tests, so it is as sure as the calculated order and structure."}, "notes": ["In the calculated order, spins are opposed in all of the Cu–Cu pairs at 3.92 Å and in none at 3.99 Å. The real crystal's pattern can be another.", "The remaining notes are on the crystal's structure and ground state.", "In our tests on five chlorides and bromides, the gap in r²SCAN with a U was up to 1.5 eV too narrow. We have tested no fluoride, whose gap may be several eV too narrow.", "r²SCAN+U can choose the wrong magnetic order, or give one to a crystal that really has none.", "Where Cu is beyond divalent, the gap and the moments can be false: r²SCAN with a U gave both to LaCuO₃, whose films are paramagnetic metals (Wang et al., arXiv:2504.07369, 2025).", "With a U, an order of the d orbitals can distort a crystal far more than it really does."], "values": {"is_altermagnet": false, "largest_spin_moment_within_a_sphere_μB": 0.79, "best_other_order_less_best_altermagnet_meV_per_magnetic_atom": -25}, "structure": {"cell": {"a": 5.561, "b": 5.728, "c": 3.916}, "sites": [["Ag", "2a", 0, 0, 0], ["Cu", "2d", 0, 0.5, 0.5], ["F", "2c", 0, 0.5, 0], ["F", "4h", 0.2051, 0.1642, 0.5]], "relaxed_in": "r²SCAN+U (U = 3 eV on Cu)", "starting_structure": "a calculated one from the Alexandria database"}, "ground_state": {"method": "r²SCAN+U", "program": "dft", "energy_above_hull_meV_per_atom": 5, "magnetic_order": "antiferromagnetic"}, "notes_on_the_results": {"notes": ["It isn't an altermagnet, since a translation takes one spin's atoms to the other's, which makes the two spins' bands the same at every k-point. Of the orders that were searched, the best altermagnet lies 25 meV per Cu higher. That compares the best order of each sort on the structure and k-points of the search's rougher runs, and so leaves out what each gains by relaxing.", "The remaining notes are on the crystal's structure and ground state.", "The crystal's relaxation began in space group P4/mbm with 10 atoms in the primitive cell, and didn't keep that symmetry.", "Another structure of this formula, one from our own calculations in space group Pnma, lies 5 meV per atom below the crystal."]}}